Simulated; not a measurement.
{"formula": "IrPt6Zn", "space_group": "C2/m", "property": "magnetic ground state among collinear orders", "method": {"name": "r²SCAN", "program": "dft", "known_error": "On metals with no moment on V to Ni or in an f shell in our tests, it told rightly whether a magnet has a net moment or is an antiferromagnet in 4 of 7, gave moments to 7 of 18 that have no magnetic order, and made weak magnets' moments several times too large. Its competing phases and elements may have used any of our builds. Put on one zero, their energies agreed within 0.13 meV per atom in nine of ten, but about one magnetic run in fifty ended in another state."}, "notes": ["The moments are spins alone, and a site's is that within a sphere whose radius is about 0.4 of its atom's shortest bond.", "A label such as Pt1 counts that element's sites, in the structure's order.", "The values with spin–orbit coupling rest on a further run, with no atom moved and the spins started along c. All the others leave it out.", "The polarisation is averaged over about 0.1 eV."], "caution": "Some of these results are doubtful; see the notes after them.", "structure": {"cell": {"a": 8.754, "b": 3.918, "c": 7.8, "beta": 116.7}, "sites": [["Ir", "2a", 0, 0, 0], ["Pt", "4i", 0.2461, 0, 0.8717], ["Pt", "4i", 0.2496, 0, 0.3762], ["Pt", "4i", 0.499, 0, 0.7504], ["Zn", "2c", 0, 0, 0.5]], "relaxed_in": "r²SCAN", "starting_structure": "a calculated one from the Alexandria database"}, "values": {"magnetic_order": "ferromagnetic", "kind_of_order_is_decided_in_this_method": false, "net_moment_μB_per_formula_unit": 0.76, "magnetisation_T": 0.075, "site_moments_μB": {"Ir": 0.3, "Pt1": 0.06, "Pt2": 0.07, "Pt3": 0.1}, "spin_polarisation_at_fermi_level_percent": 6, "with_spin_orbit": {"sizes_of_spin_moments_μB": {"Ir": 0.12}, "net_spin_moment_μB_per_formula_unit": 0.29}, "without_it_on_the_same_k_points": {"sizes_of_spin_moments_μB": {"Ir": 0.31}, "net_spin_moment_μB_per_formula_unit": 0.81}, "list_of_orders": [{"order": "parallel spins", "energy_meV_per_magnetic_atom": 0}, {"order": "spins opposed in none of the Ir–Ir pairs at 4.80 Å and all at 7.29 Å (0.2 μB on Ir)", "energy_meV_per_magnetic_atom": 2.5}, {"order": "spins opposed in all of the Ir–Ir pairs at 4.80 Å and all at 7.29 Å (0.2 μB on Ir)", "energy_meV_per_magnetic_atom": 5.2}, {"order": "no moments", "energy_meV_per_magnetic_atom": 6.6}]}, "ground_state": {"method": "r²SCAN", "program": "dft", "energy_above_hull_meV_per_atom": 87}, "notes_on_the_results": {"notes": ["By their coarse meshes of k-points, the list's energies can be several meV off.", "The magnetic order is undecided, since the lowest states are too close to rank with confidence. One of them has opposed spins and no net moment, and the values are for another. DFT often gives a metal weak moments that the real one lacks, so this one's may not be real.", "This is the lowest state found from six collinear starts. The list's distances and energies, per Ir, are from rougher runs with fewer k-points, on the structure relaxed from parallel spins. With the two compared states relaxed and with the full k-points, the best other state lies 2.8 meV per Ir higher."]}}